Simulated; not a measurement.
{"formula": "C11H4Cl2F3N5O3S4", "space_group": "P-1", "property": "Bader charges", "method": {"name": "r²SCAN+rVV10, with Bader's analysis of the density", "program": "our DFT code", "known_error": "In our tests on over 100 crystals, our DFT code's and VASP's mean charges of an element differed by 0.01 e in the median, and by about 0.3 e at most, in perchlorates, where our DFT code's match a calculation with all the electrons."}, "notes": ["Sites are numbered by element in the order of the structure's list, and are given only where an element's atoms differ by 0.05 e or more.", "A Bader charge is not an oxidation state: in a salt it's usually smaller, and in an alloy it also counts how the atoms share the space.", "Our own script averages the atoms' charges, and gives any maximum of the density on a bond between two like atoms of a non-metal or metalloid to those atoms."], "caution": "The crystal's structure or ground state is in some doubt; see the notes after the results.", "structure": {"cell": {"a": 8.115, "b": 8.509, "c": 12.548, "alpha": 84.09, "beta": 75.32, "gamma": 86.81}, "sites": [["C", "2i", 0.0034, 0.2196, 0.3885], ["C", "2i", 0.0524, 0.1822, 0.2071], ["C", "2i", 0.072, 0.9342, 0.7644], ["C", "2i", 0.0891, 0.6637, 0.3016], ["C", "2i", 0.0904, 0.7356, 0.3947], ["C", "2i", 0.129, 0.8896, 0.582], ["C", "2i", 0.2026, 0.7146, 0.2019], ["C", "2i", 0.2118, 0.8539, 0.3943], ["C", "2i", 0.3162, 0.8384, 0.1982], ["C", "2i", 0.407, 0.4886, 0.6639], ["C", "2i", 0.4513, 0.0158, 0.2902], ["H", "2i", -0.0026, 0.5756, 0.3027], ["H", "2i", 0.395, 0.1351, 0.2853], ["H", "2i", 0.4456, 0.9983, 0.7826], ["H", "2i", 0.4976, -0.005, 0.3644], ["O", "2i", 0.1254, 0.4785, 0.8185], ["O", "2i", 0.329, 0.6772, 0.8221], ["O", "2i", 0.3919, 0.3975, 0.8694], ["N", "2i", 0.0904, 0.2552, 0.2852], ["N", "2i", 0.1598, 0.9675, 0.6623], ["N", "2i", 0.2265, 0.9256, 0.4785], ["N", "2i", 0.3237, 0.8982, 0.2943], ["N", "2i", 0.4102, 0.8947, 0.1019], ["S", "2i", 0.0667, 0.3142, 0.4871], ["S", "2i", 0.2137, 0.6499, 0.0767], ["S", "2i", 0.3014, 0.5128, 0.8105], ["S", "2i", 0.3943, 0.8103, -0.0034], ["Cl", "2i", 0.1098, 0.0422, 0.8638], ["Cl", "2i", 0.159, 0.2348, 0.0732], ["F", "2i", 0.3377, 0.5877, 0.5953], ["F", "2i", 0.3912, 0.3409, 0.6406], ["F", "2i", 0.4265, 0.4826, 0.3587]], "relaxed_in": "r²SCAN+rVV10", "starting_structure": "a measured one from the Crystallography Open Database"}, "values": {"mean_charges_e": {"C": 0.66, "H": 0.11, "O": -1.4, "N": -1.29, "S": 1.31, "Cl": -0.16, "F": -0.68}, "charges_of_unlike_sites_e": {"C1": 0.47, "C2": 0.78, "C3": 0.81, "C4": 0.09, "C5": -0.2, "C6": 1.15, "C7": -0.21, "C8": 1.17, "C9": 1.17, "C10": 1.78, "C11": 0.29, "H1": 0.17, "H2": 0.08, "H3": 0.09, "H4": 0.11, "N1": -1.27, "N2": -1.25, "N3": -1.29, "N4": -1.29, "N5": -1.36, "S1": 0.38, "S2": 0.4, "S3": 3.52, "S4": 0.96}, "mean_basin_volumes_Å3": {"C": 7.6, "H": 5.7, "O": 17.7, "N": 14.4, "S": 17.9, "Cl": 27.3, "F": 15.9}}, "ground_state": {"method": "r²SCAN+rVV10", "program": "our DFT code", "energy_above_hull_meV_per_atom": 256, "magnetic_order": "none"}, "notes_on_the_results": {"notes": ["The basins leave out 3% of the cell, where the density is under 0.001 electrons per bohr³.", "The remaining notes are on the crystal's structure and ground state.", "In our tests on crystals of molecules, so narrow a gap in r²SCAN+rVV10 was typically 25 to 40% narrower than HSE06's, which may itself be too narrow."]}, "run_times": {"this_property": ["Our DFT code, r²SCAN+rVV10 single point with Bader charges (64 atoms, 60 k-points): 97 s on 16 vCPUs (Intel Xeon)."]}}